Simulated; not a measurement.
{"kind": "a ferroelectric domain wall's energy and its barrier to moving", "material": "LiNbO₃", "phase": "the lithium niobate structure (R3c, on hexagonal axes), whose non-polar parent is R-3c", "condition": "a bulk crystal strained across its polar axis, by −2% in both directions, with c relaxed, as in a film", "wall": "180° wall on (10-10), the X wall", "method": "Plane-wave PAW DFT at 0 K, with no applied field and no zero-point energy, in our DFT code, whose builds are named with the runs below. The main method is r²SCAN+rVV10, on whose forces the structures were relaxed. The periodic cell has 170 sites and two walls, and is 25 Å long. Its first two vectors are the single domain's, and its third was free, under that domain's own stress, so that the energies are enthalpies. The two domains were joined at a plane and relaxed, from 2 starts. The learned potential PET-MAD then relaxed 15 shaken or shifted copies of one wall, and DFT tried 1 of the other forms that it found. The step is a climbing elastic band of 15 images, on which one wall moves by 1.45 Å to its next like place, everywhere at once. PET-MAD relaxed 2 starting paths, and DFT 1 of them, with steps that the potential proposed. Since the path can have several humps, each method's barrier is its highest single point among the images that lie over 60% of the way up its band, or up the main method's, less any that ties with the top. LDA and HSE06 may have a lower path of their own, or a higher point between two images. All that was done again in r²SCAN and PBEsol, each from its own relaxed crystal. The values in LDA and HSE06 are single points on the main method's structures, stretched to each one's own lattice, which tend to agree better than separate relaxations would. Our DFT code's energies are on a 2×4×1 k-mesh through Γ, where the relaxations had it shifted, at a cutoff of 540 eV (510 in HSE06). Its search for lower electronic states was on for each of those points, which were closed shells, without spin. A real wall moves far more easily, by small nuclei and with the help of heat.", "numerical_checks": "In a few early wurtzites and PbTiO₃, VASP's wall energies and barriers on the same structures lay within 3% of these. In 19 walls a search three times as wide changed no energy by over 0.1%, and lowered no barrier by over 3.4 mJ/m² (7%). In short cells of 17 wurtzites and PbTiO₃ the RPA's wall energies lay 3 to 14% over r²SCAN's, and its barriers within 9%. In AgI, CuI and CuBr its energies were 25 to 290% higher, and its barriers up to 41%. In nine fluorites its energies lay within 3%, but for the Pbca wall's, which were about 10 mJ/m² (35 to 71%) lower, and its barriers were up to 54% higher. In longer cells GaN's values moved by under 1%, and the energy and barrier of PbTiO₃'s 90° wall by 1.5 and 11%.", "series": ["The 180° wall on (10-10), the X wall, in bulk LiNbO₃ that is strained across its polar axis, changing the biaxial strain"], "lab_check": "No measured barrier or binding energy was found, nor any directly measured wall energy, so those are unchecked. The main method met all three marks on walls' structure, which were set beforehand. Across LiNbO₃'s Y wall Nb's shift changes by 55.5 pm, against an imaged 55 (1% more), and goes from −90% to +90% in 4.8 Å, against 2.6 to 5.2 (arXiv:1807.06525). The Y wall is 11% lower than the X wall, and is the one that real domains favour (as quoted in arXiv:1611.02059).", "doubts": ["Some of these results are doubtful; see the notes after them."], "wall_energy_mJ_per_m2": {"r²SCAN+rVV10": 208.8, "r²SCAN": 209.3, "PBEsol": 174.8, "LDA": 151.1, "HSE06": 210.5}, "barrier_to_one_step_mJ_per_m2": {"r²SCAN+rVV10": 33.2, "r²SCAN": 30.2, "PBEsol": 27.1, "LDA": 30.3, "HSE06": 26.7}, "agreement": "The methods agree on the sign of the wall's energy, and span 28% of the largest value. The methods agree on the sign of the barrier, and span 20% of the largest value.", "frame": "The wall lies in the xy plane, with the domain A above it and B below, and a step moves it upwards, so that B grows. From the non-polar parent, A's cations are shifted against its anions towards +x, and B's towards −x, and at a 90° wall both towards +z as well. A row is a line of atoms along x.", "in_r²SCAN+rVV10": {"single_domain": {"lattice_Å": {"a": 5.014, "c": 14.011}, "tensile_stress_GPa": {"a": -5.1, "c": 0.0}, "change_of_polarisation_as_the_wall_passes_by_Berry_phases_µC_per_cm2": 174.6}, "expansion_across_the_wall_pm": 1, "offset_of_A's_Nb_lattice_from_B's_along_x_and_y_pm": [26, 0], "width_2ξ_of_a_tanh_profile_Å": 1.9, "largest_polar_shift_along_y_in_the_wall_Å": 0.0, "rows_across_the_wall": {"columns": "element, height above the wall (Å), shift along x (Å) from the middle of its 6 oxygens, or for Li of the triangle that it passes through", "rows": ["Nb -5.1 -0.276", "Li -5.1 -0.763", "Nb -3.6 -0.254", "Li -3.6 -0.765", "Nb -2.2 -0.213", "Li -2.2 -0.702", "Nb -0.7 -0.129", "Li -0.7 -0.684", "Nb 0.7 0.129", "Li 0.7 0.683", "Nb 2.2 0.212", "Li 2.2 0.701", "Nb 3.6 0.254", "Li 3.6 0.766", "Nb 5.1 0.278", "Li 5.1 0.758"]}, "bonds_and_charges": {"about": "An ion's neighbours are the counter-ions within 1.27 times the mean of its three shortest bonds.", "in_a_domain": {"Li": {"ions_by_number_of_neighbours": {"6": 2}, "shortest_mean_longest_bond_Å": [1.981, 2.092, 2.202], "least_and_most_Bader_charge": [0.9, 0.9]}, "Nb": {"ions_by_number_of_neighbours": {"6": 2}, "shortest_mean_longest_bond_Å": [1.874, 1.998, 2.122], "least_and_most_Bader_charge": [2.87, 2.87]}, "O": {"least_and_most_Bader_charge": [-1.26, -1.26]}}, "within_2.9_Å_of_the_wall": {"O": {"least_and_most_Bader_charge": [-1.32, -1.22]}, "Li": {"ions_by_number_of_neighbours": {"6": 8}, "shortest_mean_longest_bond_Å": [1.944, 2.108, 2.365], "least_and_most_Bader_charge": [0.9, 0.9]}, "Nb": {"ions_by_number_of_neighbours": {"6": 8}, "shortest_mean_longest_bond_Å": [1.878, 1.986, 2.113], "least_and_most_Bader_charge": [2.9, 2.9]}}, "the_same_at_the_top_of_the_step": {"O": {"least_and_most_Bader_charge": [-1.32, -1.22]}, "Li": {"ions_by_number_of_neighbours": {"3": 1, "6": 7}, "shortest_mean_longest_bond_Å": [1.866, 2.093, 2.415], "least_and_most_Bader_charge": [0.9, 0.9]}, "Nb": {"ions_by_number_of_neighbours": {"6": 8}, "shortest_mean_longest_bond_Å": [1.879, 1.985, 2.14], "least_and_most_Bader_charge": [2.89, 2.91]}}}, "step": {"wall's_area_in_the_cell_Å2": 70.3, "images'_energies_meV": [0, 18, 57, 101, 133, 146, 139, 121, 111, 123, 140, 145, 132, 99, 55, 17, 0], "share_of_the_step's_dipole_by_formal_charges": [0.0, 0.05, 0.11, 0.17, 0.23, 0.29, 0.36, 0.43, 0.51, 0.58, 0.65, 0.71, 0.78, 0.84, 0.89, 0.95, 1.0], "furthest_move": "Li, by 1.35 Å", "field_that_would_tilt_every_image_below_the_start_to_first_order_MV_per_cm": 5.5}}, "in_r²SCAN": {"lattice_Å": {"a": 5.035, "c": 14.051}, "tensile_stress_GPa": {"a": -4.9, "c": 0.0}, "change_of_polarisation_as_the_wall_passes_by_Berry_phases_µC_per_cm2": 175.0, "width_2ξ_Å": 1.9}, "in_PBEsol": {"lattice_Å": {"a": 5.03, "c": 13.996}, "tensile_stress_GPa": {"a": -4.7, "c": 0.0}, "change_of_polarisation_as_the_wall_passes_by_Berry_phases_µC_per_cm2": 169.0, "width_2ξ_Å": 1.9}, "band_edges": {"about": "On the k-mesh, with the potentials lined up in the middles of the domains.", "r²SCAN+rVV10": {"gap_of_a_single_domain_eV": 4.025, "gap_of_the_cell_with_walls_eV": 3.24, "shifts_of_its_valence_and_conduction_edges_eV": [0.19, -0.6]}, "HSE06": {"gap_of_a_single_domain_eV": 5.036, "gap_of_the_cell_with_walls_eV": 4.247, "shifts_of_its_valence_and_conduction_edges_eV": [0.18, -0.61]}}, "structure_in_r²SCAN+rVV10": {"about": "The atoms within 5.5 Å of the plane where the domains were joined, in Å.", "cell": [[14.011, 0.0, 0.0], [0.0, 5.014, 0.0], [4.682, 2.507, 24.62]], "atoms": ["O 12.857 0.783 -5.234", "O 5.852 4.084 -5.234", "Li 2.752 2.437 -5.061", "Li 9.757 2.430 -5.061", "Nb -0.268 2.430 -5.071", "Nb 6.737 2.437 -5.071", "O 3.517 0.612 -5.017", "O 10.522 4.255 -5.017", "O 8.184 0.889 -4.974", "O 1.178 3.978 -4.973", "O 8.184 3.303 -3.789", "O 1.179 1.563 -3.789", "Li 12.072 -0.067 -3.621", "Li 5.066 -0.081 -3.621", "Nb 9.092 -0.069 -3.645", "Nb 2.087 -0.078 -3.645", "O 12.830 3.111 -3.585", "O 5.825 1.756 -3.585", "O 3.518 3.402 -3.501", "O 10.523 1.465 -3.501", "O 3.491 0.815 -2.329", "O 10.496 4.052 -2.329", "Li 7.438 2.448 -2.157", "Li 0.433 2.419 -2.157", "Nb 4.433 2.430 -2.146", "Nb 11.438 2.437 -2.146", "O 8.167 0.605 -2.138", "O 1.161 4.262 -2.138", "O 12.823 0.870 -2.084", "O 5.818 3.997 -2.085", "O 12.832 3.289 -0.912", "O 5.827 1.578 -0.912", "Li 2.696 -0.049 -0.756", "Li 9.701 -0.099 -0.756", "Nb -0.204 -0.060 -0.755", "Nb 6.802 -0.088 -0.756", "O 3.393 3.134 -0.704", "O 10.398 1.733 -0.704", "O 8.070 3.419 -0.561", "O 1.064 1.448 -0.561", "O 8.017 0.912 0.561", "O 1.011 3.955 0.561", "Li 13.391 2.459 0.757", "Li 6.386 2.408 0.757", "Nb 9.285 2.420 0.756", "Nb 2.279 2.447 0.756", "O 12.694 0.628 0.703", "O 5.689 4.239 0.703", "O 3.255 0.782 0.911", "O 10.260 4.085 0.911", "O 3.263 3.377 2.084", "O 10.269 1.491 2.085", "Li 8.647 4.955 2.156", "Li 1.642 4.926 2.156", "Nb 4.649 4.945 2.145", "Nb 11.654 4.936 2.145", "O 7.920 3.112 2.139", "O 0.915 1.755 2.139", "O 12.596 3.322 2.331", "O 5.591 1.545 2.331", "O 12.568 0.896 3.500", "O 5.562 3.971 3.500", "Li 4.017 2.442 3.624", "Li 11.022 2.425 3.624", "Nb 14.000 2.427 3.647", "Nb 6.995 2.440 3.647", "O 3.257 0.605 3.582", "O 10.262 4.262 3.582", "O 7.902 0.797 3.788", "O 0.897 4.070 3.788", "O 7.901 3.399 4.974", "O 0.896 1.468 4.974", "Li 13.328 4.943 5.055", "Li 6.322 4.939 5.055", "Nb 9.351 4.947 5.067", "Nb 2.346 4.934 5.067", "O 12.571 3.116 5.022", "O 5.566 1.751 5.022", "O 3.231 3.293 5.235", "O 10.236 1.574 5.235"]}, "notes_on_the_results": {"doubts": ["In r²SCAN+rVV10: The cell's two walls aren't alike, so the energy rests on their mean, while the step is one's."]}, "run_times": ["r²SCAN+rVV10 relaxation of the unit cell in our DFT code, with starts or steps proposed by the learned potential PET-MAD, and its Berry phases, 2 runs (10 atoms): 68 to 77 s each on 8 vCPUs (AMD EPYC).", "r²SCAN+rVV10 relaxations and elastic bands of a clean wall in our DFT code, with starts or steps proposed by the learned potential PET-MAD (170 atoms): 1,475 s on 16 vCPUs (AMD EPYC).", "r²SCAN+rVV10 elastic band in our DFT code, repeated with more images, with starts or steps proposed by the learned potential PET-MAD (170 atoms): 1,242 s on 16 vCPUs (AMD EPYC).", "r²SCAN+rVV10 single points in our DFT code, with a search for lower electronic states (170 atoms): 2,725 s on 16 vCPUs (Intel Xeon).", "LDA relaxation of the unit cell in our DFT code, with starts or steps proposed by the learned potential PET-MAD, and its Berry phases, 2 runs (10 atoms): 43 to 46 s each on 8 vCPUs (AMD EPYC).", "LDA single points in our DFT code, with a search for lower electronic states (170 atoms): 540 s on 16 vCPUs (AMD EPYC).", "HSE06 relaxation of the unit cell in our DFT code, with starts or steps proposed by the learned potential PET-MAD, 2 runs (10 atoms): 68 to 138 s each on 8 vCPUs (AMD EPYC).", "HSE06 single points in our DFT code, with a search for lower electronic states (170 atoms): 289 s on one H100.", "r²SCAN relaxation of the unit cell in our DFT code, with starts or steps proposed by the learned potential PET-MAD, and its Berry phases, 2 runs (10 atoms): 62 to 94 s each on 8 vCPUs (AMD EPYC).", "r²SCAN relaxations and elastic bands of a clean wall in our DFT code, with starts or steps proposed by the learned potential PET-MAD (170 atoms): 1,296 s on 16 vCPUs (AMD EPYC).", "r²SCAN elastic band in our DFT code, repeated with more images, with starts or steps proposed by the learned potential PET-MAD (170 atoms): 1,472 s on 16 vCPUs (AMD EPYC).", "r²SCAN single points in our DFT code, with a search for lower electronic states (170 atoms): 1,697 s on 16 vCPUs (AMD EPYC).", "PBEsol relaxation of the unit cell in our DFT code, with starts or steps proposed by the learned potential PET-MAD, and its Berry phases, 2 runs (10 atoms): 50 to 64 s each on 8 vCPUs (AMD EPYC).", "PBEsol relaxations and elastic bands of a clean wall in our DFT code, with starts or steps proposed by the learned potential PET-MAD (170 atoms): 1,081 s on 16 vCPUs (AMD EPYC).", "PBEsol elastic band in our DFT code, repeated with more images, with starts or steps proposed by the learned potential PET-MAD (170 atoms): 1,362 s on 16 vCPUs (Intel Xeon).", "PBEsol single points in our DFT code, with a search for lower electronic states (170 atoms): 671 s on 16 vCPUs (Intel Xeon)."]}